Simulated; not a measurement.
{"title": "H• breaking the Si–N back bond of (*N)₂SiF₂, from the N side, on β-Si₃N₄(0001) with 6.0 F and 6.0 NH per nm² (after 1 HF)", "sort": "a radical's attack on a back bond", "process": "chemical etching, by neutral molecules or atoms in a vacuum, with no ions, light or solvent", "equation": "(*N)₂SiF₂ + H(g) → (*N)SiF₂• + *NH", "notation": "A star marks an atom that is bound to the rest of the solid, a dot a dangling bond, and (g) one molecule or atom in the gas.", "surface": "β-Si₃N₄(0001) with 6.0 F and 6.0 NH per nm². The surface had already been through (*N)₂(*NH)SiF + HF(g) → (*N)₂SiF₂···*NH₂. Each earlier step gave the lowest such product that a search found, whatever its barrier. The reacting atom also has a dative bond to *NH₂, which the step's equation leaves out.", "molecules": ["H, hydrogen atom"], "series": [{"series": "A radical breaks one of a surface atom's bonds (the surface: β-Si₃N₄(0001) with 6.0 F and 6.0 NH per nm²; the site: 1; the bond: to *N (a back bond); the atom's end groups: F₂; the atom's bonds to the solid: 2; the atom that the radical attacks: its neighbour; the earlier steps: 1 × HF)", "what_changes": "the etchant", "here": "H"}, {"series": "A radical breaks one of a surface atom's bonds (the etchant: H; the surface: β-Si₃N₄(0001) with 6.0 F and 6.0 NH per nm²; the site: 1; the bond: to *N (a back bond); the atom's end groups: F₂; the atom's bonds to the solid: 2; the earlier steps: 1 × HF)", "what_changes": "the atom that the radical attacks", "here": "its neighbour"}, {"series": "A radical breaks one of a surface atom's bonds (the etchant: H; the atom's end groups: F₂; the atom's bonds to the solid: 2; the atom that the radical attacks: its neighbour; the earlier steps: 1 × HF; the kind of bond: one to the solid)", "what_changes": "the surface and its site", "here": "β-Si₃N₄(0001) with 6.0 F and 6.0 NH per nm²; site 1; (*N)₂SiF₂; bond to *N (a back bond)"}, {"series": "A radical breaks one of a surface atom's bonds (the etchant: H; the surface: β-Si₃N₄(0001) with 6.0 F and 6.0 NH per nm²; the site: 1; the atom's end groups at first: F; the atom that the radical attacks: its neighbour; the kind of bond: one to the solid; the earlier steps' gas: HF)", "what_changes": "the number of earlier steps on that atom", "here": "1, (*N)₂SiF₂, bond to *N (a back bond)"}], "method": {"slab": "The slab was cut from the bulk crystal, with five atomic planes. Its lowest layers are held at the bulk's places, and their cut bonds are capped with H. Its top was annealed with the learned potential PET-MAD-S 1.6, and r²SCAN+rVV10 then chose among several forms. For this record DFT relaxed all but the 60 held atoms of the slab's 143 (Si₄₅N₆₀H₂₈F₁₀), in a periodic cell of 13.16 by 13.16 Å at 120° (1.50 nm²) that is 22.5 Å high. The cell's sides and the held atoms' places were set beforehand, with our DFT code, another plane-wave PAW code.", "dft": "Plane-wave PAW DFT in VASP 6.6.1, with a cutoff of 500 eV, the Γ point alone, Gaussian smearing of 0.01 eV and a dipole correction. Each gas is one molecule in a box, at the same cutoff. The PAW datasets are VASP's F_GW_new, H_GW, N_GW_new and Si, whose projectors are applied in real space on slabs. Structures were converged on r²SCAN+rVV10's own forces, to 0.03 eV/Å unless a doubt says otherwise, by our optimiser, in which a learned potential only chooses the next point. Each energy is then a single point from a fresh start, with its total moment held at a whole number. Where a closed shell on a slab had orbitals that polarise easily, or a narrow gap, a start with opposed moments was tried too, and a triplet if that won, if the gap was narrow or, in r²SCAN+rVV10, if one atom had filled and empty levels close together. A molecule with a small gap was tried at other total moments. Other methods began from r²SCAN+rVV10's moments, and on a slab kept an open shell's total. The lowest state is given, and that search can miss a lower one. The values in HSE06-D3(BJ), rev-vdW-DF2 and RPBE are such single points on r²SCAN+rVV10's structures, and not those methods' own minima or saddles. RPBE has no dispersion term, so can put a state that dispersion binds, as it does a large adsorbed molecule, far too high. Short launches in RPBE start each run, seed its spins, and print the charges of r²SCAN+rVV10's orbitals, which they then hold still. Their energies and forces, of which VASP can warn, aren't used. HSE06's exact exchange is on VASP's coarser grid (PRECFOCK = Fast), which by an estimate puts about 1% of such cases off by 0.02 to 0.05 eV, or over 10% of a small value.", "search": "Paths were searched with the potential PET-MAD (PET-MAD-S 1.6, learned from r²SCAN without spin), with D3(BJ) added. From 2 choices of reacting atoms it relaxed 96 poses with the bonds half made, tried to climb from 3 of them to saddles, and drove the bonds from 10 other starts, and found 3 paths, repeats included. One of the lowest paths was then tried in DFT. A path, or another reaction altogether, may exist. Beside those counts, a second search from 22 new starts, with another learned potential, offered DFT no further path. Paths that begin after some other reaction were refused. Products with no other broken bond were also sought from every side of the bond. In a further try DFT led the etchant to the bond along 5 open lines, which PET-MAD had helped to choose. On a line, one of the etchant's atoms was held near points 0.2 Å apart while the rest relaxed roughly, and was then let go. Saddles were sought freely from the humps of any line that ended as asked. Of 5 starts, 2 gave the step's new bonds with no other change, and 1 took the etchant to another atom or bond. That gave no whole path that could be used.", "zero_point_terms": "They are harmonic, from the vibrations of 11 atoms at and around the reacting bonds, with all the others held. DFT's are from central differences of 0.03 Å, which soften the turning of an X–H, so that a free H₂'s or HF's reads up to about 200i cm⁻¹. "}, "known_errors": ["For five abstractions of H from silanes and germane by H or Br atoms in the gas, whose measured activation energies are 0.03 to 0.22 eV, r²SCAN+rVV10 and HSE06-D3(BJ) gave no barrier, and CCSD(T) on r²SCAN+rVV10's paths was 67% too low, so all missed our mark. The highest step of one atom's removal didn't predict the measured activation energies of eight whole etches of Si and SiO₂, and missed our mark. Three of those, all by halogens or their atoms, had a stage for which no path to a stable product was found, and the other five were off by 0.8 eV on average (about 80%). These checks, and any counts of repeated searches, are from calculations in our DFT code, another code. The quickest 26 of 28 steps that were searched afresh in both codes had the same sort of outcome, though in one a search found only a part of the path. Their r²SCAN+rVV10 barriers and other energies differed by a mean 0.018 eV (under 2%), and by at most 0.05 eV but for two reaction energies (0.13 and 0.28 eV), whose searches probably found different products. The other 2 weren't compared.", "In a random 44 steps with a whole barrier, a harder search from another seed moved that by a mean 0.04 eV (3%), and lowered no highest saddle by over 0.05 eV, but in two it found only a barrier 0.3 or 0.5 eV (5 or 48%) higher. Of eight with a partial or stray path, it lowered one by 1.05 eV (75% of those barriers' mean). Of 11 with no barrier, it gave a saddle in one. ", "Energies are electronic ones, extrapolated to no smearing, with no zero-point, thermal or entropy terms and no spin–orbit coupling. They hold for this slab and coverage, and the slab's size wasn't varied for this case.", "A surface that earlier steps prepared may not be in its lowest form. ", "So the lack of a path doesn't show that this step is hard."], "doubts": ["Semilocal DFT spreads an unpaired electron too widely, which usually lowers a radical's barriers, and can remove them."], "reacting_bonds": {"mechanism_searched": "The radical binds to N, and the bond parts. An attack on the bond's other atom is another step.", "where_the_product's_search_began": "directly", "bonds_to_form": ["N94–H144"], "bonds_to_break": ["Si85–N94"]}, "outcome": "No path for this step was found, so the barrier is unknown. The search ended thus: “The etchant had already reacted where the path began.” The product is the lowest that a separate search with the potential found, relaxed by DFT. That was the first search's, and a lower one was then found. One line along which DFT led the etchant did end with the step's bonds made and parted, though it gave no saddle that leads there. In r²SCAN+rVV10 its rough points rose by up to 1.19 eV, and its top lay at +1.13 eV from the reactants apart. So from that line's start the barrier is probably no higher than that rise.", "values": [{"quantity": "barrier", "definition": "No path was found.", "eV": null}, {"quantity": "adsorption energy", "definition": "The energy of the adsorbed complex less that of the reactants apart. It's negative where the gas binds, before it reacts. Only places near the reacting sites were searched.", "eV": {"r²SCAN+rVV10": -0.06, "HSE06-D3(BJ)": -0.03, "rev-vdW-DF2": -0.06, "RPBE": 0.05}, "agreement": "The slab's 3 methods with dispersion agree on the sign, and span 0.03 eV. RPBE, without dispersion, has the opposite sign to r²SCAN+rVV10.", "zero_point_term_to_add_eV": {"r²SCAN+rVV10": 0.02}}, {"quantity": "reaction energy", "definition": "The energy of the surface after the step less that of the reactants apart. It's negative where the step releases energy.", "eV": {"r²SCAN+rVV10": 0.81, "HSE06-D3(BJ)": 0.92, "rev-vdW-DF2": 0.46, "RPBE": 0.89}, "agreement": "The slab's 3 methods with dispersion agree on the sign, and span 0.46 eV, or 57% of r²SCAN+rVV10's value. RPBE, without dispersion, has the same sign as r²SCAN+rVV10.", "zero_point_term_to_add_eV": {"r²SCAN+rVV10": 0.28}}, {"quantity": "reaction energy to the lowest product found", "definition": "The same equation's energy, to the lowest product found, which DFT reached at the end of one of the further try's lines. No path to that product is given. This case's series take this value. Its route or site: directly. In it N79 is bonded to H144, Si43 and Si67; Si85 is bonded to F142, F133, N94 and N99; H144 is bonded to N79.", "eV": {"r²SCAN+rVV10": -0.05, "HSE06-D3(BJ)": 0.04, "rev-vdW-DF2": -0.21, "RPBE": -0.28}, "agreement": "The slab's 3 methods with dispersion disagree on the sign, and span 0.25 eV. RPBE, without dispersion, has the same sign as r²SCAN+rVV10."}], "notes": ["HSE06-D3(BJ)'s values, and any that build on them, are less sure for the surface after the step, where r²SCAN+rVV10's gap is under 0.3 eV, since exact exchange on so few k-points can open a false gap."], "states": {"about": "All of these are r²SCAN+rVV10's, unless a key names another method. An atom's number is its place in the cell, and a bonded neighbour is any atom within about 1.3 times the sum of the covalent radii, which at a saddle can be a mere contact. Energies count from the surface before the step, with any arriving gas far away. Stiff vibrations are the harmonic ones above 1300 cm⁻¹, of the atoms around the reacting bonds alone. An atom's moment is that within its Voronoi cell. A slab's gap and edges are those of the whole thin slab at its k-points, surface states and underside included, so they aren't the material's own. The dipole is the whole cell's, and is positive where its positive end is on top. Bader's charges are from VASP's smooth valence density, in basins that critic2 found, and in tests lay up to 0.23 e from those of our DFT code (about 6% of Si's, and 10% of H's). ", "in_order": [{"state": "the surface before the step", "is": "a minimum", "lengths_Å": {"Si85–N94": 1.74}, "stiff_vibrations_per_cm": [1582, 3389, 3413], "bonded_neighbours_Å": {"Si85": "F133 1.65, F142 1.66, N94 1.74, N79 1.82, N99 1.96", "N94": "Si91 1.71, Si88 1.72, Si85 1.74"}, "bader_charges_e": {"Si85": 3.18, "N94": -2.31}, "gap_eV": {"r²SCAN+rVV10": 4.61, "HSE06-D3(BJ)": 5.01}, "band_edges_from_the_vacuum_eV": {"r²SCAN+rVV10": {"highest_filled": -6.47, "lowest_empty": -1.85}, "HSE06-D3(BJ)": {"highest_filled": -7.13, "lowest_empty": -2.12}}, "dipole_e_Å": -1.12}, {"state": "the arriving gas", "is": "an atom of H", "bonded_neighbours_Å": {"H144": "none"}, "bader_charges_e": {"H144": 0.0}, "moments_muB": {"molecule": 1.0, "H144": 1.0}}, {"state": "the adsorbed complex", "is": "a minimum off the path, the lowest that was found with the gas whole, which may lie at another site", "energy_eV": -0.06, "lengths_Å": {"H144–F139": 2.86, "H144–Si91": 3.42}, "stiff_vibrations_per_cm": [1584, 3389, 3411], "bonded_neighbours_Å": {"Si91": "F139 1.61, N104 1.69, N94 1.71, N76 1.73", "F139": "Si91 1.61", "H144": "none"}, "bader_charges_e": {"Si91": 3.14, "F139": -0.86, "H144": 0.01}, "moments_muB": {"cell": 1.0, "H144": 0.97}, "gap_eV": {"r²SCAN+rVV10": 3.84, "HSE06-D3(BJ)": 4.99}, "dipole_e_Å": -1.12}, {"state": "the surface after the step", "is": "a minimum", "energy_eV": 0.81, "lengths_Å": {"N94–H144": 1.02, "Si85–N94": 3.32}, "stiff_vibrations_per_cm": [1560, 3173, 3324, 3452], "bonded_neighbours_Å": {"Si85": "F142 1.59, F133 1.60, N79 1.73, N99 1.87, N103 2.07", "N94": "H144 1.02, Si91 1.71, Si88 1.73", "H144": "N94 1.02"}, "bader_charges_e": {"Si85": 3.18, "N94": -2.0, "H144": 0.47}, "moments_muB": {"cell": 1.0}, "gap_eV": {"r²SCAN+rVV10": 0.07, "HSE06-D3(BJ)": 0.06}, "dipole_e_Å": 0.11, "other_bonds_since_the_reactants": "Si85–N103 formed"}]}, "structures": {"about": "Positions in Å of the reacting groups and the atoms that hold them, with the vacuum along +z. The minima and saddles are r²SCAN+rVV10's. The slab is periodic in its plane, so two bonded atoms may be printed a cell apart.", "the surface before the step": "N79 1.91 1.38 11.62; Si85 1.71 2.10 13.27; Si88 3.92 4.05 12.97; Si91 1.20 5.09 12.97; N94 2.24 3.75 13.17; N99 -0.21 2.37 12.94; N103 2.11 -1.08 12.96; F133 2.98 1.22 13.86; F142 1.06 1.86 14.78", "the surface after the step": "N79 1.83 1.17 11.53; Si85 1.11 0.90 13.07; Si88 3.90 4.04 13.01; Si91 1.15 5.33 13.05; N94 2.21 4.03 13.36; N99 -0.05 2.35 12.91; N103 2.10 -0.91 12.98; F133 2.00 1.40 14.31; F142 -0.06 0.06 13.75; H144 2.04 3.53 14.23"}, "notes_on_the_results": {"doubts": ["The crystal's own narrow channels run straight through the slab, to its held back. Its lowest empty level lies at its back."]}, "run_times": ["search for the lowest product with the learned potential PET-MAD and D3(BJ), 3 runs (143 to 144 atoms): 277 to 572 s each on 16 vCPUs (AMD EPYC).", "r²SCAN+rVV10 relaxation in VASP, with the learned potential PET-MAD choosing the steps (141 atoms): 564 s on 16 vCPUs (AMD EPYC).", "r²SCAN+rVV10 single point in VASP, after a rough start in RPBE, 9 runs (141 to 144 atoms): 252 to 2,084 s each on 32 vCPUs (AMD EPYC, Intel Xeon).", "r²SCAN+rVV10 relaxation of a molecule in VASP, with the learned potential PET-MAD choosing the steps, 2 runs (1 to 2 atoms): 103 to 112 s each on 8 vCPUs (AMD EPYC).", "r²SCAN+rVV10 single point of a molecule in VASP, after a rough start in RPBE, 2 runs (1 to 2 atoms): 94 to 146 s each on 8 vCPUs (AMD EPYC).", "r²SCAN+rVV10 relaxation in VASP, with the learned potential PET-MAD choosing the steps, 8 runs (143 to 144 atoms): 288 to 7,936 s each on 32 vCPUs (AMD EPYC, Intel Xeon).", "relaxations with the learned potential PET-MAD and D3(BJ) (143 atoms): 330 s on 8 vCPUs (Intel Xeon).", "search for the step's paths with the learned potential PET-MAD and D3(BJ) (144 atoms): 3,652 s on 16 vCPUs (AMD EPYC).", "starts for a second search with the learned potential PET-MAD and D3(BJ) (144 atoms): 331 s on 8 vCPUs (AMD EPYC).", "searches for saddles and their ends with a learned potential, and not DFT (144 atoms): 16 s on one shared H100.", "r²SCAN+rVV10 search for saddles and their ends in VASP, with the learned potential PET-MAD choosing the steps (144 atoms): 20,505 s on 32 vCPUs (AMD EPYC).", "rev-vdW-DF2 single point of a molecule in VASP, after a rough start in RPBE (1 atoms): 72 s on 8 vCPUs (AMD EPYC).", "RPBE single point of a molecule in VASP, after a rough start in RPBE (1 atoms): 32 s on 8 vCPUs (Intel Xeon).", "HSE06-D3(BJ) single point of a molecule in VASP, after a rough start in RPBE (1 atoms): 55 s on 8 vCPUs (AMD EPYC).", "rev-vdW-DF2 single point in VASP, after a rough start in RPBE, 4 runs (143 to 144 atoms): 206 to 1,044 s each on 16 vCPUs (AMD EPYC, Intel Xeon).", "RPBE single point in VASP, after a rough start in RPBE, 4 runs (143 to 144 atoms): 156 to 984 s each on 16 vCPUs (AMD EPYC, Intel Xeon).", "HSE06-D3(BJ) single point in VASP, after a rough start in RPBE, 4 runs (143 to 144 atoms): 524 to 10,279 s each on 32 vCPUs (AMD EPYC, Intel Xeon).", "r²SCAN+rVV10 force constants by finite differences in VASP, 3 runs (143 to 144 atoms): 7,229 to 16,868 s each on 32 vCPUs (AMD EPYC).", "r²SCAN+rVV10 force constants by finite differences in VASP (1 atoms): 307 s on 8 vCPUs (AMD EPYC).", "search for open lines to the bond with the learned potential PET-MAD and D3(BJ) (144 atoms): 363 s on 16 vCPUs (AMD EPYC).", "r²SCAN+rVV10 search for a direct attack in VASP, with the learned potential PET-MAD choosing the steps, 5 runs (144 atoms): 5,069 to 18,103 s each on 32 vCPUs (AMD EPYC).", "search for an intact product with the learned potential PET-MAD and D3(BJ) (144 atoms): 506 s on 16 vCPUs (Intel Xeon)."]}